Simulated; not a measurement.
{"material": "amorphous SiO₂/largely crystalline HfO₂ with an oxide layer of 75% Nb and 25% Ba", "family": "dipole layers between amorphous silica and largely crystalline hafnia", "design": {"dopant": "Nb", "codopant": "Ba", "share": 25}, "added_cations_1e14_per_cm2": {"Ba": 1.81, "Nb": 5.44}, "method": "Learned potentials made this structure. NEP89 quenched the two films, and PET-MAD relaxed them, and then, with every mass set to 25 u, melted the middle of the stack at 5000 K, held it at 3200 K for 4.5 ps, cooled it to 1400 K in 9 ps and then to 100 K, and relaxed it. r²SCAN at 500 eV (PAW, Γ point, dipole correction) then relaxed it for up to 12 steps, towards 0.12 eV/Å. Atoms tagged 0 stayed where the potentials put them, and those tagged 2 moved as one body. The undoped stacks' and crystalline oxides' values were calculated beforehand in the DFT code, with the same PAW files. A threshold shift is the vacuum step of a blank, which is the same stack with a layer of HfO₂, less this stack's.", "check_against_measurements": "This method missed its check: for six elements, differences between mean shifts were 0.32 V off, where 0.25 was allowed and predicting no change gives 0.44. That supports a large change's direction, and not its size. The other quantities are unchecked. No measured shift was compared for Ba. No measured shift was compared for Nb.", "limits": "There is no silicon channel, gate metal or fixed charge, and the layer was put at the interface by hand. The potentials have no explicit long-range electrostatics. PET-MAD's energies favour large dipoles more than r²SCAN's do, so it probably exaggerates differences between layers. The slab's free faces can set its gap. The melt's height is fixed by an assumed volume for each oxide, which the added thickness mostly repeats.", "note": "This is one small glass. Its step scatters from glass to glass by 0.6 to 1.2 V, depending on the layer, so only the mean of many is a prediction. A state's shares are as the DFT code divides it among the atoms, and another division would give other shares.", "zero_of_the_shifts": "The blank only adds HfO₂ to HfO₂, which should shift nothing, yet its vacuum step lies 0.26 ± 0.05 V from that of the stack with no layer, for an unknown cause. So the zero of these shifts is unsure by about that much, and those from the blank were mostly more negative than the measured ones.", "threshold_shift_of_all_cells_V": {"mean": -0.672, "standard_error": 0.066, "cells": 127, "mean_from_the_stack_with_no_layer": -0.406}, "r2SCAN": {"vacuum_step_hafnia_less_silica_eV": -0.064, "slab_gap_eV": 2.969, "highest_filled_state_shares": {"O": 0.94, "Si": 0.0, "Hf": 0.06, "Nb": 0.0, "Ba": 0.0}, "lowest_empty_state_shares": {"O": 0.32, "Si": 0.02, "Hf": 0.01, "Nb": 0.65, "Ba": 0.0}, "threshold_shift_V": -0.71, "largest_force_left_eV_per_angstrom": 0.066, "dopants": {"Ba": {"effective_coordination_number": 4.76, "oxygen_bond_angstrom": 2.677, "share_of_its_oxygens_on_Si": 0.4, "share_of_its_oxygens_on_Hf": 0.5}, "Nb": {"effective_coordination_number": 4.36, "oxygen_bond_angstrom": 1.906, "share_of_its_oxygens_on_Si": 0.24, "share_of_its_oxygens_on_Hf": 0.6}}, "Si_O_Si_bridges": 44, "oxygens_on_one_Si": 8, "O_O_bonds": 0}, "structure_from_the_learned_potentials": {"cell_angstrom": [10.5, 10.5, 30.0], "elements": "O O O O O O Si O O O O Si O Si O O O O O O Si Si O O O Si O O Si Si O O Si O O O Si Si O O O Si O Si O Si O O O O O Si Si Si O O Si Si O Si O Si O Si O O O Si O O O Si O O O Hf O O O Hf Hf Hf O O O Hf Hf O O O O O O O O O O O Hf O O Hf O Hf O Hf O O Hf Hf O O Hf O O Hf Hf Hf O O O O O Hf Hf Hf O O O O O O Hf O O O Hf Hf O O Hf Hf O O O O O O Nb O Nb O O Ba O Nb O O O O O O Ba Nb O O Nb Nb O", "tags": "1000110101101101010001000110101111010011010010111001100011011011001000101211222212112122121222211111122121122121211221122221211112122112111222121111111111111111111111111", "positions_angstrom": [[7.324, 5.552, 11.927], [0.661, 9.747, 8.259], [6.392, 0.08, 5.994], [7.056, 6.276, 7.884], [9.055, 1.054, 11.879], [6.557, 4.402, 9.703], [3.548, 4.322, 8.506], [4.376, 4.758, 17.141], [1.014, 5.761, 5.636], [2.283, 8.744, 10.325], [6.338, 7.776, 12.994], [2.032, 4.522, 5.935], [8.296, 6.809, 16.176], [6.471, 9.266, 10.016], [0.21, 8.219, 6.141], [8.563, 2.036, 9.527], [8.786, 9.761, 6.984], [3.626, 5.419, 9.663], [6.623, 9.384, 8.408], [3.448, 2.837, 9.153], [7.683, 5.137, 8.814], [3.616, 8.486, 11.222], [4.848, 4.446, 7.536], [6.923, 8.059, 6.058], [3.56, 4.6, 5.283], [10.343, 6.023, 9.582], [4.988, 4.545, 11.823], [0.083, 6.417, 8.047], [1.652, 10.027, 9.532], [8.781, 2.547, 8.008], [7.354, 8.036, 10.594], [2.48, 4.557, 11.94], [0.196, 1.182, 11.876], [3.464, 9.343, 12.619], [0.452, 0.403, 5.88], [1.837, 5.736, 15.343], [10.4, 6.648, 6.437], [6.131, 1.59, 6.561], [0.622, 4.669, 10.072], [8.941, 7.485, 12.61], [1.228, 3.154, 5.486], [0.899, 4.323, 11.653], [7.602, 1.926, 7.12], [0.953, 1.858, 6.447], [0.837, 0.53, 10.519], [5.069, 4.354, 5.93], [8.77, 5.771, 9.805], [4.928, 8.972, 10.431], [7.051, 2.771, 11.627], [2.431, 1.623, 7.056], [10.278, 2.245, 7.501], [1.068, 4.511, 16.094], [7.859, 1.536, 10.89], [3.51, 1.493, 8.248], [5.62, 2.829, 5.609], [5.017, 1.381, 7.715], [7.442, 7.193, 12.03], [6.524, 4.298, 11.326], [8.871, 6.285, 5.951], [3.694, 5.355, 11.266], [1.896, 3.12, 16.068], [7.275, 6.494, 6.292], [3.708, 6.919, 11.724], [10.455, 7.067, 12.247], [2.263, 4.556, 7.547], [8.531, 4.134, 7.876], [6.894, 0.227, 10.699], [10.399, 9.663, 6.813], [6.222, 5.468, 5.537], [3.064, 0.186, 9.058], [0.207, 7.196, 10.63], [7.186, 9.444, 6.873], [3.98, 9.326, 20.918], [3.989, 10.278, 24.705], [3.825, 7.274, 17.271], [9.156, 8.072, 20.52], [9.225, 2.632, 22.703], [7.485, 7.838, 24.659], [7.491, 10.281, 24.708], [5.736, 3.879, 24.287], [3.982, 0.462, 19.408], [7.488, 1.221, 23.182], [5.568, 8.543, 15.476], [7.457, 1.463, 21.021], [3.986, 2.586, 24.654], [0.311, 0.278, 19.371], [3.991, 6.466, 23.181], [9.238, 0.102, 22.894], [3.642, 2.206, 18.094], [3.985, 5.029, 24.713], [0.263, 8.298, 17.155], [2.231, 2.625, 22.702], [0.491, 5.025, 24.717], [9.233, 7.879, 22.702], [5.74, 0.103, 22.89], [7.608, 4.028, 20.816], [2.332, 8.417, 15.252], [9.14, 1.591, 18.995], [4.017, 5.891, 18.936], [7.441, 6.719, 21.045], [9.262, 9.561, 18.847], [5.74, 9.131, 24.28], [5.734, 2.629, 22.699], [5.219, 8.794, 17.308], [7.486, 5.03, 24.717], [9.335, 2.898, 20.581], [0.514, 3.984, 20.958], [0.481, 2.583, 24.658], [9.235, 3.88, 24.292], [7.533, 5.475, 19.369], [5.74, 5.35, 22.897], [4.25, 1.661, 20.957], [7.488, 6.469, 23.187], [5.611, 9.814, 19.229], [9.43, 4.532, 19.164], [2.242, 9.128, 24.28], [0.492, 6.463, 23.185], [7.543, 0.248, 19.231], [0.93, 5.316, 17.54], [2.247, 7.875, 22.695], [7.48, 2.587, 24.66], [3.995, 7.836, 24.653], [9.239, 5.353, 22.905], [2.224, 8.334, 20.642], [3.988, 1.217, 23.18], [1.834, 7.179, 16.838], [0.408, 6.657, 20.961], [7.536, 9.29, 20.709], [0.272, 1.375, 20.996], [0.496, 7.834, 24.652], [4.051, 6.771, 20.894], [2.24, 5.347, 22.895], [9.239, 9.132, 24.285], [5.401, 2.336, 15.9], [7.131, 4.732, 14.658], [0.489, 10.274, 24.71], [5.921, 2.854, 20.673], [5.706, 8.217, 20.648], [5.842, 7.139, 18.869], [2.236, 0.099, 22.891], [0.487, 1.215, 23.184], [2.237, 3.879, 24.287], [2.09, 7.084, 19.027], [5.741, 7.878, 22.695], [7.238, 9.558, 17.439], [2.571, 4.607, 19.514], [2.659, 0.538, 14.901], [0.726, 0.339, 13.129], [8.895, 8.522, 16.951], [1.104, 0.861, 17.462], [8.247, 4.963, 15.973], [8.993, 9.404, 15.422], [0.362, 9.183, 20.751], [6.875, 10.039, 14.07], [0.131, 5.45, 12.552], [2.587, 1.367, 16.596], [8.746, 7.051, 18.832], [5.483, 4.49, 19.515], [10.01, 4.258, 15.616], [0.959, 8.071, 12.996], [7.199, 4.338, 17.465], [6.136, 1.873, 18.829], [4.744, 6.34, 14.563], [0.814, 5.223, 19.659], [0.526, 2.784, 11.956], [2.216, 10.066, 19.399], [2.003, 9.521, 13.829], [5.316, 3.183, 17.433], [3.895, 10.334, 17.289]]}, "structure_after_r2SCAN": {"cell_angstrom": [10.5, 10.5, 30.0], "elements": "O O O O O O Si O O O O Si O Si O O O O O O Si Si O O O Si O O Si Si O O Si O O O Si Si O O O Si O Si O Si O O O O O Si Si Si O O Si Si O Si O Si O Si O O O Si O O O Si O O O Hf O O O Hf Hf Hf O O O Hf Hf O O O O O O O O O O O Hf O O Hf O Hf O Hf O O Hf Hf O O Hf O O Hf Hf Hf O O O O O Hf Hf Hf O O O O O O Hf O O O Hf Hf O O Hf Hf O O O O O O Nb O Nb O O Ba O Nb O O O O O O Ba Nb O O Nb Nb O", "tags": "1000110101101101010001000110101111010011010010111001100011011011001000101211222212112122121222211111122121122121211221122221211112122112111222121111111111111111111111111", "positions_angstrom": [[7.328, 5.553, 11.931], [0.661, 9.747, 8.259], [6.392, 0.08, 5.994], [7.056, 6.276, 7.884], [9.06, 1.053, 11.872], [6.555, 4.41, 9.702], [3.548, 4.322, 8.506], [4.401, 4.757, 17.211], [1.014, 5.761, 5.636], [2.282, 8.748, 10.33], [6.335, 7.773, 13.015], [2.032, 4.522, 5.935], [8.342, 6.773, 16.283], [6.459, 9.269, 10.022], [0.21, 8.219, 6.141], [8.567, 2.037, 9.525], [8.786, 9.761, 6.984], [3.629, 5.421, 9.659], [6.623, 9.384, 8.408], [3.448, 2.837, 9.153], [7.683, 5.137, 8.814], [3.609, 8.502, 11.248], [4.848, 4.446, 7.536], [6.923, 8.059, 6.058], [3.56, 4.6, 5.283], [10.34, 6.03, 9.585], [4.988, 4.545, 11.813], [0.083, 6.417, 8.047], [1.652, 10.028, 9.539], [8.781, 2.547, 8.008], [7.333, 8.034, 10.602], [2.479, 4.556, 11.924], [0.201, 1.186, 11.88], [3.447, 9.346, 12.643], [0.452, 0.403, 5.88], [1.857, 5.719, 15.4], [10.4, 6.648, 6.437], [6.131, 1.59, 6.561], [0.618, 4.675, 10.068], [8.936, 7.499, 12.603], [1.228, 3.154, 5.486], [0.896, 4.33, 11.65], [7.602, 1.926, 7.12], [0.953, 1.858, 6.447], [0.837, 0.539, 10.516], [5.069, 4.354, 5.93], [8.766, 5.777, 9.801], [4.916, 8.992, 10.441], [7.059, 2.777, 11.615], [2.431, 1.623, 7.056], [10.278, 2.245, 7.501], [1.087, 4.495, 16.151], [7.863, 1.534, 10.889], [3.51, 1.493, 8.248], [5.62, 2.829, 5.609], [5.017, 1.381, 7.715], [7.432, 7.196, 12.042], [6.526, 4.304, 11.327], [8.871, 6.285, 5.951], [3.695, 5.365, 11.266], [1.922, 3.107, 16.135], [7.275, 6.494, 6.292], [3.711, 6.926, 11.717], [10.454, 7.081, 12.247], [2.263, 4.556, 7.547], [8.531, 4.134, 7.876], [6.899, 0.231, 10.679], [10.399, 9.663, 6.813], [6.222, 5.468, 5.537], [3.064, 0.186, 9.058], [0.198, 7.209, 10.624], [7.186, 9.444, 6.873], [4.006, 9.321, 20.983], [4.007, 10.281, 24.774], [3.828, 7.282, 17.315], [9.181, 8.075, 20.609], [9.243, 2.635, 22.773], [7.503, 7.841, 24.729], [7.509, 10.284, 24.777], [5.754, 3.882, 24.357], [4.002, 0.442, 19.481], [7.506, 1.224, 23.252], [5.631, 8.497, 15.558], [7.473, 1.465, 21.085], [4.004, 2.588, 24.724], [0.339, 0.27, 19.451], [4.009, 6.469, 23.251], [9.256, 0.105, 22.963], [3.661, 2.188, 18.137], [4.003, 5.032, 24.782], [0.304, 8.283, 17.306], [2.249, 2.628, 22.772], [0.509, 5.028, 24.787], [9.251, 7.882, 22.771], [5.758, 0.106, 22.96], [7.628, 4.024, 20.876], [2.274, 8.412, 15.291], [9.161, 1.587, 19.062], [4.028, 5.884, 19.01], [7.456, 6.716, 21.108], [9.278, 9.557, 18.937], [5.758, 9.134, 24.349], [5.752, 2.632, 22.769], [5.248, 8.774, 17.382], [7.504, 5.033, 24.786], [9.361, 2.898, 20.651], [0.528, 4.001, 21.048], [0.499, 2.586, 24.727], [9.253, 3.883, 24.361], [7.556, 5.459, 19.446], [5.758, 5.353, 22.967], [4.272, 1.654, 21.011], [7.506, 6.472, 23.257], [5.636, 9.804, 19.29], [9.462, 4.518, 19.226], [2.26, 9.131, 24.35], [0.51, 6.466, 23.254], [7.564, 0.249, 19.307], [0.955, 5.288, 17.604], [2.265, 7.878, 22.765], [7.498, 2.59, 24.73], [4.013, 7.839, 24.722], [9.257, 5.356, 22.974], [2.243, 8.328, 20.718], [4.006, 1.22, 23.249], [1.845, 7.16, 16.905], [0.437, 6.664, 21.025], [7.552, 9.292, 20.779], [0.301, 1.385, 21.053], [0.514, 7.837, 24.721], [4.079, 6.769, 20.955], [2.258, 5.35, 22.964], [9.257, 9.135, 24.354], [5.44, 2.342, 15.965], [7.149, 4.73, 14.727], [0.507, 10.278, 24.78], [5.936, 2.849, 20.749], [5.731, 8.213, 20.721], [5.856, 7.143, 18.919], [2.254, 0.102, 22.961], [0.505, 1.218, 23.254], [2.255, 3.882, 24.357], [2.119, 7.062, 19.099], [5.759, 7.881, 22.765], [7.28, 9.559, 17.496], [2.596, 4.583, 19.582], [2.657, 0.519, 14.947], [0.73, 0.354, 13.136], [8.937, 8.489, 17.078], [1.131, 0.84, 17.527], [8.274, 4.936, 16.042], [9.095, 9.337, 15.528], [0.382, 9.188, 20.832], [7.012, 9.97, 14.193], [0.131, 5.461, 12.54], [2.606, 1.351, 16.66], [8.772, 7.042, 18.917], [5.496, 4.492, 19.588], [10.035, 4.239, 15.658], [0.958, 8.076, 13.0], [7.22, 4.321, 17.537], [6.152, 1.878, 18.895], [4.772, 6.312, 14.653], [0.843, 5.216, 19.732], [0.52, 2.79, 11.949], [2.235, 10.045, 19.475], [1.993, 9.525, 13.874], [5.341, 3.179, 17.5], [3.916, 10.315, 17.35]]}, "run_times": ["melt and quench of 2 cells with the learned potential PET-MAD, 64 runs (169 atoms): 2,236 to 5,344 s each on 4 vCPUs (AMD EPYC, Intel Xeon).", "r²SCAN relaxation, 127 runs (169 atoms): 127 to 1,087 s each on 16 vCPUs (AMD EPYC, Intel Xeon).", "HSE06 single point, 4 runs (169 atoms): 777 to 958 s each on 16 vCPUs (Intel Xeon)."]}